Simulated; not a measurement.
{"formula": "MnIrPt14", "space_group": "Amm2", "property": "Bader charges", "method": {"name": "r²SCAN, with Bader's analysis of the density", "program": "our DFT code", "known_error": "In our tests on over 100 crystals, our DFT code's and VASP's mean charges of an element differed by 0.01 e in the median, and by about 0.3 e at most, in perchlorates, where our DFT code's match a calculation with all the electrons."}, "notes": ["Sites are numbered by element in the order of the structure's list, and are given only where an element's atoms differ by 0.05 e or more.", "A Bader charge is not an oxidation state: in a salt it's usually smaller, and in an alloy it also counts how the atoms share the space.", "Our own script averages the atoms' charges, and gives any maximum of the density on a bond between two like atoms of a non-metal or metalloid to those atoms.", "Electrons between the atoms, as in an electride, count as an atom's unless the density has a maximum there.", "The values leave out spin–orbit coupling.", "The remaining notes are on the crystal's structure and ground state.", "r²SCAN can give a metal moments that are too large, or that the real one lacks, and can choose the wrong order."], "values": {"mean_charges_e": {"Mn": 1.12, "Ir": -0.01, "Pt": -0.08}, "charges_of_unlike_sites_e": {"Pt1": -0.05, "Pt2": -0.03, "Pt3": -0.08, "Pt4": -0.01, "Pt5": -0.19, "Pt6": -0.02, "Pt7": -0.1}, "mean_basin_volumes_Å3": {"Mn": 9.4, "Ir": 15.6, "Pt": 15.6}}, "structure": {"cell": {"a": 9.191, "b": 5.531, "c": 9.56}, "sites": [["Mn", "2a", 0, 0, 0], ["Ir", "2a", 0, 0, 0.4992], ["Pt", "2b", 0.5, 0, 0.1656], ["Pt", "2b", 0.5, 0, 0.6659], ["Pt", "4c", 0.2474, 0, 0.8339], ["Pt", "4c", 0.2469, 0, 0.3339], ["Pt", "4d", 0, 0.2499, 0.7521], ["Pt", "4e", 0.5, 0.25, 0.9161], ["Pt", "8f", 0.2431, 0.25, 0.0819]], "relaxed_in": "r²SCAN", "starting_structure": "a calculated one from the Alexandria database"}, "ground_state": {"method": "r²SCAN", "program": "our DFT code", "energy_above_hull_meV_per_atom": 59, "magnetic_order": "antiferromagnetic"}, "run_times": {"this_property": ["Our DFT code, r²SCAN single point with Bader charges (32 atoms, 384 k-points, spin-polarised): 23 min on 16 vCPUs (Intel Xeon)."]}}